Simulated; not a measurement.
{"step": "SiHI2* → SiHI* + I*", "covered_by": "Si*, 14 in the cell, or 14.4 a nm²", "face": "CsCl-type RuSi(110)", "about": "Part of a network of reactions for the thermal atomic layer deposition of RuSi on itself. The slab was cut from the crystal at rev-vdW-DF2's lattice (a = 2.931 Å), and is 6.3 Å thick, with its lowest 50% of atoms held and Ru and Si outermost. In rev-vdW-DF2 it had the lowest surface energy of 8 endings of 5 low-index faces that aren't polar, each in its smallest cell, at chemical potentials midway between those of the film's equilibria with its two neighbouring solids. In rev-vdW-DF2's tests of this slab with Cl, CO and an adatom, a finer k-mesh than the energies' moved an energy of adsorption by up to 0.03 eV (1.5%), a wider cell (where the site was the same) by 0.02 eV (1.1%), and more held layers by 0.04 eV (2.2%), where the percentages are of those energies' mean size. The film is taken to be this form of the crystal, though it may grow in another, or be amorphous.", "method": "Plane-wave PAW DFT in our DFT code. rev-vdW-DF2 made the structures and vibrations, from starts that learned potentials proposed, and r²SCAN+rVV10, optB88-vdW and RPBE are single points on those structures. optB88-vdW is close kin to rev-vdW-DF2, so their agreement shows little. RPBE has no dispersion, so it binds large fragments too weakly, to the slab and to each other. A star marks what is adsorbed. Energies are electronic, with no zero-point energy unless they say so. PET-MAD ran with D3 dispersion. The slab is Ru32Si32, with its lowest 32 atoms held, in a cell of 0.97 nm² by 25 Å, with a dipole correction. Its k-mesh is 2×2 shifted for structures and 3×3 for energies, which are extrapolated from a Gaussian smearing of 0.2 eV. Each energy had a search for lower electronic states. rev-vdW-DF2's also tested for a magnet, and the other methods have spin only where it found one. In a bond or a structure the slab's atoms are marked (s) and the layer's (l), and z is from the slab's highest atom under the layer alone. Atoms count as bonded within 1.22 times the sum of their covalent radii plus 0.1 Å, and hollows of different stacking aren't told apart. Wavenumbers are with the slab held still, so by the reduced mass the stretch of a bond to one of its atoms is too low, by up to about half where that atom is much the lighter. The layer is held still too, so the stretch of a heavy atom's bond to one of its light atoms can be several times too low. The layer serves as the surface. Its atoms stay near their places in the lowest arrangement found in which all touch the slab, and none of the slab's moves by over about 1.8 Å. Each energy is taken against that layer alone. Whatever the equation names is added to the whole layer. Whether such a layer would form, or last at a process's temperature, isn't tested here. Each reactant and product is at its lowest found, in a cell of its own with the whole layer.", "the_layer_alone_in_rev-vdW-DF2": {"copies_by_their_bonds": {"Si to 1 Ru and 1 Si": 10, "Si to 2 Ru and 1 Si": 4}, "contacts_of_bonding_length_between_copies": {"Si–Si": 22}}, "search": "The learned potential PET-MAD began 18 scans and 40 guesses with the bonds half made, and refined the lowest. DFT tried 3 of its lowest paths, and a lower one may exist. Moves between sites are taken to be faster than the step.", "known_errors": ["Against 15 barriers of small molecules on Ru, Rh, Ir and NiAl, derived from measurements (three are those of functionals that match molecular beams, one of them RPBE), the mean absolute error was 0.41 eV (46% of the mean size) in rev-vdW-DF2, 0.50 (55%) in r²SCAN+rVV10, 0.35 (39%) in optB88-vdW and 0.16 (18%) in RPBE. On average rev-vdW-DF2 put the 7 from the gas 0.56 eV (77%) too low, the 5 splittings on the surface 0.29 eV (31%) too low and the 3 recombinations 0.28 eV (22%) too high. In rev-vdW-DF2, 29 differences between them of over 0.2 eV (0.87 on average) were 58% off, and 86% had the right sign. So rev-vdW-DF2 missed our pass mark (0.2 eV and 25%, with differences under 50% off and 85% right in sign). RPBE met it. Trends between faces are barely tested. No measured case had a halogen, a precursor or a large ligand, or was on Mo or a silicide.", "That check is of clean faces. Among spectators only two values were checked, water's binding among O on Ru and CO's barrier to burning among O on Rh (with 0.44 of a layer, against the measured 0.5), and the mean absolute error was 0.18 eV (20% of the mean size) in rev-vdW-DF2, 0.33 (37%) in r²SCAN+rVV10, 0.18 (21%) in optB88-vdW and 0.27 (30%) in RPBE. These are too few for a pass.", "A lower arrangement may exist. A fragment that is no step's reactant has seldom had such a start.", "Of 161 random states and tops on covered faces, a search twice as long from another seed found one lower by over 0.1 eV for 29 (18%), by 1.12 eV at most, and only a higher one for 25. It found one for 1 of the 2 that had none.", "In 14 random cases with no spin in the narrower cells, VASP's r²SCAN+rVV10 gave the saddles' heights over their two ends within 0.008 eV of this program's on average (1.0% of their mean size), and 0.04 eV at worst."], "outcome": "The top is a saddle that was converged on DFT's forces, with a negative curvature along its mode. DFT relaxations from its two sides gave the structures before and after it. Those could stop at 0.05 eV/Å, so either may be a shelf and no true minimum.", "top_above_the_reactants_eV": {"covered": {"rev-vdW-DF2": 0.29, "r²SCAN+rVV10": 0.28, "optB88-vdW": 0.4, "RPBE": 0.41, "range": "0.13 eV, 38% of their mean size (0.12 eV without RPBE)"}, "clean": {"rev-vdW-DF2": 0.35, "r²SCAN+rVV10": 0.38, "optB88-vdW": 0.36, "RPBE": 0.4}}, "top_above_the_products_eV": {"covered": {"rev-vdW-DF2": 0.53, "r²SCAN+rVV10": 0.58, "optB88-vdW": 0.65, "RPBE": 0.58, "range": "0.12 eV, 21% of their mean size (0.12 eV without RPBE)"}, "clean": {"rev-vdW-DF2": 0.28, "r²SCAN+rVV10": 0.3, "optB88-vdW": 0.27, "RPBE": 0.49}}, "reaction_energy_eV": {"covered": {"rev-vdW-DF2": -0.24, "r²SCAN+rVV10": -0.3, "optB88-vdW": -0.25, "RPBE": -0.18, "range": "0.12 eV, 49% of their mean size (0.06 eV without RPBE)", "signs": "agree"}, "clean": {"rev-vdW-DF2": 0.07, "r²SCAN+rVV10": 0.08, "optB88-vdW": 0.09, "RPBE": -0.08}}, "rise_of_the_top_from_the_clean_face_eV": {"rev-vdW-DF2": 1.2, "r²SCAN+rVV10": 1.32, "optB88-vdW": 1.04, "RPBE": 0.81, "range": "0.51 eV, 47% of their mean size (0.28 eV without RPBE)", "signs": "agree"}, "rates": {"about": "By transition-state theory, at kT/h over the highest in free energy of the top and the two sides, with no tunnelling, diffusion or count of equivalent paths. Where two fragments meet, a constant is per site, and is to be multiplied by both coverages. The adsorbate's atoms vibrate harmonically on a rigid slab, with imaginary modes and those under 50 cm⁻¹ raised to that, which understates the entropy of what is loosely bound. They leave out the layer's own vibrations and the entropy of its arrangements.", "°C": [200, 300, 400], "forward": {"rev-vdW-DF2_zero_point_change_to_the_top_eV": -0.02, "rev-vdW-DF2_prefactor_over_the_top_at_300_°C_per_s": "2.9e+12", "log10_rate_constant_per_s": {"rev-vdW-DF2": [9.6, 10.1, 10.5], "r²SCAN+rVV10": [9.6, 10.1, 10.5], "optB88-vdW": [8.4, 9.1, 9.7], "RPBE": [8.3, 9.0, 9.6], "range": [1.3, 1.1, 0.9], "range_without_RPBE": [1.2, 1.0, 0.8]}}, "backward": {"rev-vdW-DF2_zero_point_change_to_the_top_eV": -0.02, "rev-vdW-DF2_prefactor_over_the_top_at_300_°C_per_s": "5.3e+12", "log10_rate_constant_per_s": {"rev-vdW-DF2": [7.2, 8.2, 8.9], "r²SCAN+rVV10": [6.7, 7.8, 8.5], "optB88-vdW": [5.9, 7.2, 8.0], "RPBE": [6.6, 7.7, 8.5], "range": [1.3, 1.0, 0.9], "range_without_RPBE": [1.3, 1.0, 0.9]}}}, "in_rev-vdW-DF2": {"apart": {"SiHI2*": "Si to 1 Si", "I*": "I to 1 Si", "SiHI*": "Si to 2 Si"}, "along_the_path": {"before": {"eV_against_the_top_on_the_structures_mesh": -0.27, "parting_Si2–I4_Å": 2.5, "bonded": "Si to 1 Si"}, "top": {"eV_against_the_top_on_the_structures_mesh": 0.0, "parting_Si2–I4_Å": 2.77, "bonded": "Si to 2 Si; I to 1 Si"}, "after": {"eV_against_the_top_on_the_structures_mesh": -0.68, "parting_Si2–I4_Å": 4.19, "bonded": "Si to 2 Si; I to 1 Si"}}, "at_the_top": {"bonds_to_the_slab_Å": {"Si2–Si(l)": [2.29, 2.87], "I4–Si(l)": [2.9]}, "own_bonds_Å": {"I1–Si2": 2.49, "Si2–H3": 1.49, "Si2–I4": 2.77}, "bader_charge_e": -0.38, "bader_charges_e": {"I1": -0.47, "Si2": 1.08, "H3": -0.61, "I4": -0.39}, "work_function_eV": {"the_layer_alone": 4.31, "with_it": 4.74}, "wavenumbers_cm-1": "31i 26 26 34 58 77 132 269 375 543 650 2126", "structure_Å": "I1 0.00 0.00 5.55; Si2 -0.76 -2.06 4.38; H3 0.03 -3.20 4.92; I4 -3.26 -2.52 5.45; Si(l) -1.64 -1.85 2.27; Si(l) 1.02 -1.70 2.16; Si(l) -3.97 -2.25 2.65"}}, "doubts": ["Some of these results are doubtful; see the notes after them."], "notes_on_the_results": {"doubts": ["I* moves an atom of the slab or the layer by 0.8 Å, so it doesn't simply lie on the face as that was cut.", "SiHI* moves distant atoms of the slab or the layer by up to 0.44 Å, so its energy may include a change of the face itself."]}, "run_times": ["a search for a fragment's layers with the learned potential PET-MAD (84 atoms): 1,604 s on 16 vCPUs (AMD EPYC).", "anneals by molecular dynamics, and relaxations with a learned potential, and not DFT (78 atoms): 102 s on one shared H100.", "relaxations with a learned potential, and not DFT (78 atoms): 2 s on one shared H100.", "rev-vdW-DF2 relaxation of a slab in our DFT code, 5 runs (78 atoms): 53 to 91 s each on 16 vCPUs (AMD EPYC, Intel Xeon).", "rev-vdW-DF2 single point on a slab in our DFT code, with a search for lower electronic states, 4 runs (78 to 82 atoms): 32 to 262 s each on 16 vCPUs (AMD EPYC, Intel Xeon).", "a search for a fragment's poses with the learned potential PET-MAD (82 atoms): 384 s on 16 vCPUs (AMD EPYC).", "a search for a step's saddles with the learned potential PET-MAD (82 atoms): 1,788 s on 16 vCPUs (Intel Xeon).", "rev-vdW-DF2 search for a saddle and its ends in our DFT code, with the learned potential PET-MAD choosing the steps (82 atoms): 1,626 s on 16 vCPUs (Intel Xeon).", "r²SCAN+rVV10 single point on a slab in our DFT code, with a search for lower electronic states, 2 runs (78 to 82 atoms): 90 to 114 s each on 16 vCPUs (AMD EPYC).", "optB88-vdW single point on a slab in our DFT code, with a search for lower electronic states, 2 runs (78 to 82 atoms): 37 to 93 s each on 16 vCPUs (AMD EPYC, Intel Xeon).", "RPBE single point on a slab in our DFT code, with a search for lower electronic states, 2 runs (78 to 82 atoms): 26 to 34 s each on 16 vCPUs (AMD EPYC).", "rev-vdW-DF2 force constants of an adsorbate by finite differences in our DFT code (82 atoms): 246 s on 16 vCPUs (AMD EPYC)."]}